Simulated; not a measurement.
{"formula": "RbTlNiBr4", "space_group": "P2_1/m", "property": "band gap", "method": {"name": "HSE06, without phonons or spin–orbit coupling, but for the values that name the coupling", "program": "dft", "known_error": "In our tests on 44 magnetic insulators of 3d metals, HSE06 missed the measured gap, mostly an edge of absorption, by 0.7 eV on average, and was usually too wide."}, "notes": ["Whether the gap is direct is judged in the zone of the magnetic cell, which is twice as large as the crystal's primitive cell and folds its bands.", "Excitations within a partly filled d shell can absorb light far below this gap.", "That is with the moments along c, and is only an estimate, since a magnet's band edges may be other states in the two methods.", "The remaining notes are on the crystal's structure and ground state.", "r²SCAN+U+rVV10 can choose the wrong magnetic order, or give one to a crystal that really has none."], "values": {"band_gap_eV": 3.04, "gap_type": "indirect", "least_direct_gap_eV": 3.08, "band_gap_with_spin_orbit_eV": 2.99, "sizes_of_the_largest_moments_within_atomic_spheres_μB": {"Ni": 1.65}}, "structure": {"cell": {"a": 7.019, "b": 7.24, "c": 9.557, "beta": 110.56}, "sites": [["Rb", "2e", 0.1968, 0.25, 0.0415], ["Tl", "2e", 0.2831, 0.25, 0.5783], ["Ni", "2e", 0.7784, 0.25, 0.2144], ["Br", "2e", 0.5866, 0.25, 0.376], ["Br", "2e", 0.6429, 0.25, 0.9448], ["Br", "4f", -0.0135, 0.4979, 0.7169]], "relaxed_in": "r²SCAN+U+rVV10 (U = 2.4 eV on Ni)", "starting_structure": "a calculated one from the Alexandria database"}, "ground_state": {"method": "r²SCAN+U+rVV10", "program": "dft", "energy_above_hull_meV_per_atom": 64, "band_gap_eV": 2.24, "band_gap_with_spin_orbit_eV": 2.2, "magnetic_order": "antiferromagnetic"}, "notes_on_the_results": {"notes": ["The gap with spin–orbit coupling is HSE06's, less the 0.05 eV that the coupling takes from the gap in r²SCAN+U+rVV10 on this structure."]}, "run_times": {"this_property": ["HSE06 single point with band energies (28 atoms, 9 k-points, bands at 9 k-points, spin-polarised): 1.9 min on 32 vCPUs (Intel Xeon)."]}}